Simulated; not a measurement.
{"case": "Mg in place of Ge or Si at the interface of Si₀.₅Ge₀.₅ on Si(111)", "method": "The results below are calculated by density functional theory, and not measured. Each follows the name of its functional. The learned potential PET-MAD relaxed 257 starting structures. From its lowest and displacements of the best, r²SCAN in our DFT code (PAW, 500 eV, Gaussian smearing of 0.1 eV) relaxed 40 to 0.02 eV/Å on a shifted 3×3 k-mesh, and gave the listed sites' values on 9×9. The cell keeps the clean superlattice's size. HSE06, also in our DFT code, ran on the whole cell at r²SCAN's structures. Its value is its difference from r²SCAN on 3×3, added to r²SCAN's. Taking that on 2×2 instead moves the energies and shifts that are given by up to 0.02 eV. Band edges are the bulk crystal's in the same functional, placed in the cell by the potential at its atoms. For the lower density, only each region's lowest site, and any undistorted rival of a distorted one, were relaxed again by r²SCAN in a wider cell, with spin where they had it and values on 4×4. The meshes leave a change of under about 0.03 eV between the densities unresolved. A site has spin only where a moment is given. Nothing has spin–orbit coupling.", "check_against_measurements": "Eight partition energies, of B, P and As between Si or Ge and SiGe and of Be and Zn at junctions on GaAs and InP, were compared with values worked out from measured concentrations, after scaling to the measured alloy where that differed. r²SCAN had the preferred side right in all eight and missed them by 0.05 eV (root mean square), and HSE06 by 0.07 eV, against 0.12 eV for guessing no preference. Arsenic was tested only against Ge, and the values on Si are means over two ordered alloys, of which that with 25% Ge gave P no preference. No measurement tested the segregation energies to the interface itself, the shifts, the offsets, any interstitial, any other dopant or host, or any other sort of junction.", "numerical_checks": "In 13 cases at such junctions, r²SCAN single points in VASP came within 0.02 eV of our DFT code's for one segregation energy each and any shift, and a finer k-mesh moved those by up to 0.02 eV. A longer search found no lower site for that energy. In eight more, with Li, Na, Cu, Br, Tl, Pb, Sc and Cd, r²SCAN in VASP came within 0.03 eV.", "limits": "This is one ordered interface at 0 K, with one dopant atom in each cell. It has no steps, dislocations, vacancies, clusters or second phases, which can dominate a real sample, and nothing tests whether so much of the dopant would dissolve.", "interface": "Calculated figures here are r²SCAN's, unless another method is named. The cell is a coherent (111) superlattice of 28 Å of Si and 29 Å of Si₀.₅Ge₀.₅, in the diamond structure, at r²SCAN's lattice constant of Si (a = 5.444 Å). The Si₀.₅Ge₀.₅ is compressed by 1.9% in the plane. The Si₀.₅Ge₀.₅ is an ordered stand-in for the random alloy, in which every atom has two Ge and two Si neighbours. The interfaces lie between bilayers. The atoms and the period were relaxed in r²SCAN from the ideal lattice's sites. No intermixed or stepped interface was tried, and there are no dislocations.", "definitions": "The segregation energy is that of the cell with Mg on the lowest site found at the interface, less that with it on the lowest found in one side's interior, both in place of Ge or Si. It is negative where the dopant prefers the interface, which reaches from about 4.5 Å under the boundary to 3.2 Å over it. The boundary is the height at which Si, below, meets Si₀.₅Ge₀.₅. The energies in sites count from that lowest site at the interface. Every cell is neutral and has one dopant, so in an interior too the dopants form a sheet. Its carriers can pass to the other side, 1 to 2 nm away, so that reference isn't a bulk crystal's at a set Fermi level. The shift is the rise that the dopant gives to the bands of Si₀.₅Ge₀.₅ against those of Si, from the electrostatic potential at each side's deep atoms, followed along its slope to the boundary. Only one of the cell's two interfaces is doped. An offset is the edge of Si₀.₅Ge₀.₅ less that of Si. Mg was also tried as an interstitial, with DFT only where the potential put that near the lowest. Sites that replace different atoms are compared at the chemical potentials that the crystals Si and SiGe set.", "warnings": ["The alloy is one ordered arrangement. In r²SCAN two such alloys on Si departed from a steady trend with Ge by about 0.1 eV in the conduction offset and 0.06 eV in donors' energies, so smaller values needn't have a random alloy's sign."], "dopant_density_in_1e14_per_cm2": 1.95, "segregation_energy_eV": {"from the interior of Si": {"r2SCAN": -0.49, "HSE06": -0.52}, "from the interior of Si₀.₅Ge₀.₅": {"r2SCAN": 0.04, "HSE06": 0.05}}, "band_offset_shift_eV": {"r2SCAN": null, "HSE06": null}, "lowest_site_at_the_interface": {"relaxed_in": "r2SCAN", "place": "the second atomic layer of Si₀.₅Ge₀.₅", "sort": "in place of Si", "height_over_the_boundary_A": 2.2, "neighbours": "2 Si at 2.48 to 2.60 Å and 2 Ge at 2.58 to 2.59 Å", "replaces_atom": 77}, "partition_energy_eV": {"inside Si₀.₅Ge₀.₅ less inside Si": {"r2SCAN": -0.54, "HSE06": -0.57}}, "band_offsets_eV": {"r2SCAN": {"clean": {"valence": 0.41, "conduction": 0.07}}, "HSE06": {"clean": {"valence": 0.45, "conduction": 0.04}}}, "at_a_lower_density_in_r2SCAN": {"dopant_density_in_1e14_per_cm2": 0.65, "segregation_energy_eV": {"from the interior of Si": -0.49, "from the interior of Si₀.₅Ge₀.₅": 0.07}, "band_offset_shift_eV": null, "neighbours_at_the_interface": "2 Si at 2.47 to 2.53 Å and 2 Ge at 2.53 to 2.55 Å"}, "sites": [{"relaxed_in": "r2SCAN", "place": "the interior of Si", "sort": "in place of Si", "height_over_the_boundary_A": -14.6, "neighbours": "4 Si at 2.49 to 2.63 Å", "replaces_atom": 33, "counts_as_the_interface": false, "energy_eV": {"r2SCAN": 0.49, "HSE06": 0.52}}, {"relaxed_in": "r2SCAN", "place": "the sixth atomic layer of Si", "sort": "in place of Si", "height_over_the_boundary_A": -8.3, "neighbours": "4 Si at 2.49 to 2.63 Å", "replaces_atom": 49, "counts_as_the_interface": false, "energy_eV": {"r2SCAN": 0.49}}, {"relaxed_in": "r2SCAN", "place": "the third atomic layer of Si", "sort": "in place of Si", "height_over_the_boundary_A": -4.3, "neighbours": "4 Si at 2.49 to 2.62 Å", "replaces_atom": 62, "counts_as_the_interface": true, "energy_eV": {"r2SCAN": 0.47}, "band_offset_shift_eV": {"r2SCAN": null}}, {"relaxed_in": "r2SCAN", "place": "the first atomic layer of Si", "sort": "in place of Si", "height_over_the_boundary_A": -1.1, "neighbours": "1 Ge at 2.49 Å and 3 Si at 2.58 to 2.61 Å", "replaces_atom": 71, "counts_as_the_interface": true, "energy_eV": {"r2SCAN": 0.33}, "band_offset_shift_eV": {"r2SCAN": null}}, {"relaxed_in": "r2SCAN", "place": "the first atomic layer of Si₀.₅Ge₀.₅", "sort": "in place of Si", "height_over_the_boundary_A": 1.1, "neighbours": "2 Si at 2.48 to 2.57 Å and 2 Ge at 2.58 to 2.61 Å", "replaces_atom": 73, "counts_as_the_interface": true, "energy_eV": {"r2SCAN": 0.01, "HSE06": 0.02}, "band_offset_shift_eV": {"r2SCAN": null, "HSE06": null}}, {"relaxed_in": "r2SCAN", "place": "the first atomic layer of Si₀.₅Ge₀.₅", "sort": "in place of Ge", "height_over_the_boundary_A": 1.1, "neighbours": "2 Si at 2.48 to 2.57 Å and 2 Ge at 2.58 to 2.62 Å", "replaces_atom": 75, "counts_as_the_interface": true, "energy_eV": {"r2SCAN": 0.05}, "band_offset_shift_eV": {"r2SCAN": null}}, {"relaxed_in": "r2SCAN", "place": "the second atomic layer of Si₀.₅Ge₀.₅", "sort": "in place of Ge", "height_over_the_boundary_A": 2.2, "neighbours": "2 Si at 2.48 to 2.61 Å and 2 Ge at 2.58 Å", "replaces_atom": 79, "counts_as_the_interface": true, "energy_eV": {"r2SCAN": 0.04}, "band_offset_shift_eV": {"r2SCAN": null}}, {"relaxed_in": "r2SCAN", "place": "the second atomic layer of Si₀.₅Ge₀.₅", "sort": "in place of Si", "height_over_the_boundary_A": 2.2, "neighbours": "2 Si at 2.48 to 2.60 Å and 2 Ge at 2.58 to 2.59 Å", "replaces_atom": 77, "counts_as_the_interface": true, "energy_eV": {"r2SCAN": 0.0, "HSE06": 0.0}, "band_offset_shift_eV": {"r2SCAN": null, "HSE06": null}}, {"relaxed_in": "r2SCAN", "place": "the interior of Si₀.₅Ge₀.₅", "sort": "in place of Si", "height_over_the_boundary_A": 13.9, "neighbours": "2 Si at 2.48 to 2.57 Å and 2 Ge at 2.58 to 2.61 Å", "replaces_atom": 105, "counts_as_the_interface": false, "energy_eV": {"r2SCAN": -0.04, "HSE06": -0.05}}, {"relaxed_in": "r2SCAN", "place": "the interior of Si₀.₅Ge₀.₅", "sort": "in place of Ge", "height_over_the_boundary_A": 13.9, "neighbours": "2 Si at 2.48 to 2.57 Å and 2 Ge at 2.58 to 2.61 Å", "replaces_atom": 106, "counts_as_the_interface": false, "energy_eV": {"r2SCAN": 0.0}}], "change_in_an_electrons_potential_energy": {"about": "In r²SCAN, with the dopant on that lowest site: the median over the other atoms in slices of 4 Å, against the deep atoms of Si.", "height_over_the_boundary_A": [-27, -22, -17, -14, -10, -6, -2, 2, 6, 10, 15, 18, 22, 26], "eV": [0.01, 0.01, 0.0, 0.0, -0.01, -0.01, -0.05, -0.12, 0.17, 0.11, 0.07, 0.04, 0.03, 0.02]}, "why_null": ["For r²SCAN's shift, HSE06's shift, the lower density's shift and a shift in sites: the doped cell has a partly filled band or bent bands, so that the shift depends on where it's read."], "structures": {"about": "Cartesian positions in Å, both relaxed in r²SCAN. The doped one has the lowest site at the interface, and began from PET-MAD's relaxed structure. Atoms count from 1.", "cell": [[7.6995, 0.0, 0.0], [-3.8497, 6.668, 0.0], [0.0, 0.0, 57.3353]], "boundary_z": 27.82, "clean": ["Si 3.849 0.006 0.681", "Si -1.934 3.334 0.719", "Si 1.935 3.334 0.684", "Si 0.000 -0.005 0.722", "Si 0.005 2.226 1.476", "Si -1.918 5.559 1.490", "Si 1.918 5.554 1.479", "Si 3.846 2.219 1.494", "Si 0.002 2.225 3.837", "Si -1.921 5.558 3.847", "Si 1.920 5.555 3.838", "Si 3.847 2.220 3.849", "Si 1.923 1.111 4.634", "Si 5.777 1.110 4.624", "Si 3.849 4.446 4.624", "Si 0.001 4.444 4.634", "Si 1.923 1.111 6.990", "Si 5.776 1.111 6.983", "Si 3.849 4.446 6.983", "Si 0.000 4.444 6.989", "Si 3.850 0.000 7.771", "Si -1.926 3.333 7.771", "Si 1.926 3.334 7.774", "Si -0.001 -0.001 7.773", "Si 3.849 0.000 10.129", "Si -1.926 3.333 10.129", "Si 1.925 3.334 10.131", "Si -0.001 -0.001 10.130", "Si -0.001 2.222 10.915", "Si -1.925 5.556 10.915", "Si 1.924 5.556 10.916", "Si 3.849 2.222 10.916", "Si -0.001 2.222 13.273", "Si -1.926 5.556 13.273", "Si 1.924 5.556 13.273", "Si 3.849 2.222 13.273", "Si 1.924 1.111 14.059", "Si 5.774 1.111 14.059", "Si 3.849 4.445 14.059", "Si -0.001 4.445 14.059", "Si 1.924 1.111 16.417", "Si 5.773 1.111 16.415", "Si 3.848 4.445 16.417", "Si -0.001 4.445 16.416", "Si 3.849 -0.001 17.203", "Si -1.925 3.333 17.201", "Si 1.923 3.334 17.203", "Si -0.002 0.000 17.202", "Si 3.849 -0.001 19.561", "Si -1.926 3.333 19.558", "Si 1.922 3.334 19.561", "Si -0.003 0.000 19.558", "Si -0.002 2.221 20.348", "Si -1.928 5.556 20.342", "Si 1.925 5.556 20.349", "Si 3.849 2.223 20.343", "Si -0.003 2.221 22.707", "Si -1.929 5.556 22.698", "Si 1.925 5.557 22.708", "Si 3.849 2.224 22.698", "Si 1.928 1.109 23.485", "Si 5.769 1.112 23.493", "Si 3.851 4.442 23.494", "Si -0.004 4.447 23.483", "Si 1.929 1.109 25.842", "Si 5.766 1.114 25.853", "Si 3.852 4.442 25.856", "Si -0.006 4.449 25.838", "Si 3.848 -0.005 26.650", "Si -1.917 3.334 26.647", "Si 1.914 3.334 26.613", "Si -0.001 0.005 26.610", "Si 3.831 -0.016 29.013", "Si -1.897 3.345 29.009", "Ge 1.891 3.325 29.007", "Ge 0.019 0.018 29.002", "Si -0.025 2.229 29.863", "Si -1.913 5.544 29.814", "Ge 1.910 5.573 29.867", "Ge 3.872 2.216 29.812", "Si -0.023 2.210 32.226", "Ge -1.953 5.546 32.211", "Si 1.948 5.569 32.261", "Ge 3.871 2.238 32.247", "Ge 1.904 1.124 33.081", "Si 5.791 1.102 33.052", "Si 3.832 4.455 33.085", "Ge 0.017 4.436 33.043", "Si 1.944 1.122 35.480", "Ge 5.750 1.103 35.447", "Si 3.831 4.435 35.451", "Ge 0.018 4.459 35.477", "Si 3.830 0.011 36.308", "Ge -1.947 3.348 36.316", "Si 1.943 3.324 36.272", "Ge 0.019 -0.010 36.275", "Si 3.829 -0.010 38.675", "Si -1.906 3.345 38.712", "Ge 1.901 3.325 38.669", "Ge 0.019 0.013 38.708", "Si -0.018 2.234 39.535", "Si -1.905 5.547 39.502", "Ge 1.901 5.570 39.541", "Ge 3.868 2.212 39.504", "Si -0.020 2.213 41.903", "Ge -1.947 5.548 41.898", "Si 1.943 5.567 41.938", "Ge 3.868 2.235 41.936", "Ge 1.901 1.125 42.769", "Si 5.795 1.101 42.729", "Si 3.832 4.457 42.762", "Ge 0.018 4.434 42.732", "Si 1.943 1.122 45.165", "Ge 5.753 1.102 45.126", "Si 3.831 4.436 45.129", "Ge 0.019 4.457 45.165", "Si 3.831 0.012 45.989", "Ge -1.949 3.347 45.998", "Si 1.946 3.323 45.955", "Ge 0.019 -0.012 45.961", "Si 3.830 -0.009 48.356", "Si -1.907 3.344 48.395", "Ge 1.905 3.324 48.351", "Ge 0.020 0.011 48.393", "Si -0.016 2.235 49.214", "Si -1.903 5.546 49.187", "Ge 1.900 5.569 49.220", "Ge 3.868 2.210 49.191", "Si -0.018 2.214 51.580", "Ge -1.943 5.547 51.586", "Si 1.942 5.566 51.615", "Ge 3.868 2.233 51.625", "Ge 1.897 1.125 52.456", "Si 5.800 1.098 52.406", "Si 3.830 4.459 52.439", "Ge 0.023 4.431 52.422", "Si 1.938 1.123 54.853", "Ge 5.762 1.098 54.800", "Si 3.825 4.440 54.803", "Ge 0.024 4.452 54.857", "Si 3.834 0.016 55.653", "Ge -1.958 3.345 55.661", "Si 1.955 3.322 55.658", "Ge 0.020 -0.018 55.666"], "doped": ["Si 3.851 0.000 0.676", "Si -1.932 3.329 0.713", "Si 1.937 3.328 0.679", "Si 0.002 -0.011 0.717", "Si 0.006 2.221 1.464", "Si -1.917 5.553 1.479", "Si 1.920 5.549 1.468", "Si 3.848 2.214 1.483", "Si 0.003 2.221 3.820", "Si -1.920 5.554 3.830", "Si 1.921 5.551 3.821", "Si 3.848 2.216 3.832", "Si 1.923 1.108 4.611", "Si 5.777 1.107 4.601", "Si 3.850 4.443 4.601", "Si 0.001 4.440 4.611", "Si 1.923 1.110 6.961", "Si 5.775 1.109 6.954", "Si 3.848 4.444 6.953", "Si 0.000 4.443 6.961", "Si 3.850 -0.001 7.737", "Si -1.927 3.332 7.735", "Si 1.925 3.333 7.739", "Si -0.001 -0.003 7.738", "Si 3.848 0.001 10.090", "Si -1.928 3.335 10.087", "Si 1.924 3.335 10.089", "Si -0.003 0.000 10.089", "Si -0.002 2.224 10.865", "Si -1.927 5.557 10.869", "Si 1.923 5.557 10.870", "Si 3.848 2.224 10.871", "Si -0.003 2.226 13.215", "Si -1.928 5.559 13.222", "Si 1.923 5.559 13.222", "Si 3.847 2.226 13.222", "Si 1.921 1.116 13.999", "Si 5.774 1.115 13.998", "Si 3.848 4.448 14.006", "Si -0.002 4.446 13.998", "Si 1.920 1.118 16.350", "Si 5.775 1.117 16.348", "Si 3.848 4.450 16.359", "Si -0.002 4.447 16.348", "Si 3.848 0.004 17.116", "Si -1.924 3.337 17.134", "Si 1.921 3.338 17.138", "Si -0.003 0.007 17.136", "Si 3.848 0.005 19.461", "Si -1.922 3.337 19.487", "Si 1.921 3.339 19.493", "Si -0.002 0.008 19.489", "Si -0.001 2.227 20.285", "Si -1.919 5.565 20.252", "Si 1.915 5.569 20.259", "Si 3.851 2.220 20.253", "Si 0.002 2.227 22.645", "Si -1.917 5.567 22.600", "Si 1.911 5.573 22.609", "Si 3.853 2.218 22.601", "Si 1.937 1.111 23.408", "Si 5.769 1.119 23.425", "Si 3.846 4.451 23.329", "Si -0.003 4.457 23.412", "Si 1.947 1.110 25.766", "Si 5.775 1.116 25.791", "Si 3.848 4.453 25.655", "Si 0.006 4.460 25.772", "Si 3.860 0.000 26.605", "Si -1.950 3.367 26.514", "Si 1.956 3.350 26.504", "Si 0.016 -0.026 26.499", "Si 3.875 -0.023 28.978", "Si -2.106 3.492 28.831", "Ge 1.925 3.321 28.874", "Ge 0.065 -0.048 28.864", "Mg -0.145 2.255 30.001", "Si -1.873 5.573 29.836", "Ge 1.959 5.555 29.863", "Ge 3.876 2.198 29.836", "Si -0.007 2.188 32.474", "Ge -1.924 5.539 32.255", "Si 1.960 5.565 32.292", "Ge 3.895 2.223 32.296", "Ge 1.945 1.102 33.186", "Si 5.797 1.080 33.168", "Si 3.847 4.451 33.112", "Ge 0.040 4.438 33.146", "Si 1.983 1.100 35.577", "Ge 5.712 1.071 35.549", "Si 3.842 4.430 35.488", "Ge 0.027 4.491 35.572", "Si 3.827 0.002 36.472", "Ge -1.939 3.340 36.361", "Si 1.953 3.322 36.320", "Ge 0.022 -0.014 36.320", "Si 3.834 -0.020 38.807", "Si -1.902 3.340 38.760", "Ge 1.913 3.319 38.719", "Ge 0.027 0.002 38.755", "Si -0.012 2.227 39.577", "Si -1.912 5.532 39.576", "Ge 1.921 5.556 39.611", "Ge 3.875 2.216 39.574", "Si -0.013 2.205 41.943", "Ge -1.950 5.534 41.963", "Si 1.957 5.556 41.999", "Ge 3.876 2.234 41.998", "Ge 1.906 1.118 42.813", "Si 5.803 1.095 42.775", "Si 3.836 4.448 42.834", "Ge 0.025 4.425 42.776", "Si 1.950 1.114 45.204", "Ge 5.762 1.094 45.167", "Si 3.838 4.427 45.188", "Ge 0.027 4.447 45.204", "Si 3.838 0.004 46.022", "Ge -1.939 3.337 46.038", "Si 1.950 3.313 45.997", "Ge 0.027 -0.017 46.002", "Si 3.836 -0.017 48.384", "Si -1.898 3.336 48.428", "Ge 1.910 3.314 48.386", "Ge 0.028 0.004 48.427", "Si -0.010 2.227 49.245", "Si -1.896 5.538 49.213", "Ge 1.906 5.561 49.245", "Ge 3.876 2.202 49.216", "Si -0.012 2.207 51.603", "Ge -1.937 5.539 51.605", "Si 1.947 5.559 51.633", "Ge 3.875 2.225 51.644", "Ge 1.904 1.117 52.470", "Si 5.805 1.090 52.421", "Si 3.835 4.452 52.451", "Ge 0.029 4.424 52.436", "Si 1.942 1.116 54.860", "Ge 5.766 1.090 54.808", "Si 3.829 4.433 54.809", "Ge 0.028 4.446 54.864", "Si 3.838 0.010 55.655", "Ge -1.954 3.339 55.661", "Si 1.959 3.316 55.659", "Ge 0.024 -0.024 55.667"]}, "run_times": ["r²SCAN relaxation in our DFT code, 51 runs (144 to 145 atoms): 93 to 295 s each on 16 vCPUs (AMD EPYC, Intel Xeon).", "search of the dopant's sites with the learned potential PET-MAD (144 atoms): 407 s on 16 vCPUs (Intel Xeon).", "r²SCAN single point in our DFT code, 22 runs (2 to 144 atoms): 4 to 217 s each on 16 vCPUs (AMD EPYC).", "run in our DFT code that needed a larger machine, 10 runs (144 atoms): 321 to 547 s each on 60 vCPUs (Intel Xeon).", "r²SCAN single point in our DFT code, 14 runs (144 to 432 atoms): 240 to 665 s each on 60 vCPUs (AMD EPYC, Intel Xeon).", "r²SCAN single point in our DFT code, 11 runs (144 atoms): 152 to 254 s each on 32 vCPUs (AMD EPYC).", "HSE06 single point in our DFT code, 5 runs (144 atoms): 124 to 174 s each on 32 vCPUs (AMD EPYC, Intel Xeon).", "HSE06 single point in our DFT code, 5 runs (144 atoms): 90 to 207 s each on 16 vCPUs (AMD EPYC, Intel Xeon).", "r²SCAN relaxation in our DFT code, 4 runs (432 atoms): 217 to 493 s each on 32 vCPUs (AMD EPYC).", "r²SCAN band edges of a bulk crystal in our DFT code, 4 runs (2 to 8 atoms): 4 to 33 s each on 16 vCPUs (AMD EPYC).", "HSE06 band edges of a bulk crystal in our DFT code, 2 runs (2 to 8 atoms): 6 to 48 s each on 16 vCPUs (AMD EPYC)."]}